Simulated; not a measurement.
{"formula": "YMg2Ga", "space_group": "P4/mmm", "property": "electric field gradients and quadrupole couplings", "method": {"name": "r²SCAN", "program": "dft", "known_error": "In our tests on 74 crystals, 83 quadrupole couplings of various elements lay typically 10% from the measured ones, and within 25% four times in five, though small ones can be far off."}, "notes": ["The gradients are for atoms at rest. Vzz is the tensor's principal value of largest size. A coupling is the size of eQVzz/h, for the isotope's tabulated quadrupole moment Q (Stone, IAEA, INDC(NDS)-0833, 2021)."], "caution": "Some of these results are doubtful; see the notes after them.", "values": {"sites": {"Y": {"Vzz_1e21_V_per_m2": 4.26, "asymmetry": 0.0}, "Mg": {"Vzz_1e21_V_per_m2": 0.96, "asymmetry": 0.48, "isotope": "25Mg", "quadrupole_coupling_size_MHz": 4.64, "highest_NQR_line_MHz": 1.33}, "Ga": {"Vzz_1e21_V_per_m2": 6.69, "asymmetry": 0.0, "Vzz_axis": "along c", "isotope": "69Ga", "quadrupole_coupling_size_MHz": 27.7, "highest_NQR_line_MHz": 13.8}}}, "structure": {"cell": {"a": 4.342, "c": 4.737}, "sites": [["Y", "1a", 0, 0, 0], ["Mg", "2e", 0, 0.5, 0.5], ["Ga", "1c", 0.5, 0.5, 0]], "relaxed_in": "r²SCAN", "starting_structure": "a calculated one from the Alexandria database"}, "ground_state": {"method": "r²SCAN", "program": "dft", "energy_above_hull_meV_per_atom": 114, "magnetic_order": "none"}, "notes_on_the_results": {"notes": ["By Löwdin's projections, Ga's p orbital along the axis of Vzz holds 1.00 electrons, and the two across it 1.03 each on average. These counts move charge from anions to cations, so they compare only between sites with like neighbours, and to about 0.03 electron. In our tests an imbalance of under 0.2 electron followed the gradient poorly.", "At Y and Mg, a coarser mesh of k-points may change the gradient by up to a quarter, or by 0.04 × 10²¹ V/m² where it is small."]}, "run_times": {"this_property": ["r²SCAN single point with electric field gradients (4 atoms, 10,816 k-points): 16 s on 16 vCPUs (Intel Xeon).", "r²SCAN single point with electric field gradients (4 atoms, 4,312 k-points): 31 s on 4 vCPUs (Intel Xeon).", "r²SCAN single point (4 atoms, 2,366 k-points): 32 s on 4 vCPUs (Intel Xeon).", "Together these used 8.5 vCPU-minutes."]}}